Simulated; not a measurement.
{"formula": "Tl2Hg3S4", "space_group": "C2/c", "property": "the gap and the moments in a hybrid functional", "method": {"name": "a hybrid functional, starting from the crystal as relaxed in r²SCAN+rVV10", "program": "dft", "settings": {"hybrid": "PBE0"}, "run_in": "PBE0", "as_run": ["The DFT code calculated the crystal as relaxed in r²SCAN+rVV10, with no atom moved, in PBE0, which has 25% exact exchange at every range, with the rest of exchange and correlation from PBE."], "in_general": "Bands and any moments are made self-consistent in the hybrid from the ground state's magnetic order, with atoms held and without spin–orbit coupling. The less a crystal screens, the more exact exchange it needs. In our tests against 125 nonmagnetic solids' measured gaps, HSE06 was mostly nearer where PBE0 gave under 5 eV, which averaged 0.5 too wide. PBE0 was nearer above. Beyond 6.5 eV both fell short. The DFT code gives the levels and the moments, and our own scripts find the band edges among them.", "caveats": ["Spin–orbit coupling, which is left out, may narrow this gap. In our tests on 202 insulators with thallium, pooled over methods from PBE and r²SCAN to hybrids and G₀W₀, it took 0.15 eV off the gap in the median, and up to 1.0."]}, "notes": ["The DFT code calculated the crystal as relaxed in r²SCAN+rVV10, with no atom moved, in PBE0, which has 25% exact exchange at every range, with the rest of exchange and correlation from PBE."], "structure": {"cell": {"a": 11.538, "b": 6.734, "c": 12.999, "beta": 114.91}, "sites": [["Tl", "8f", 0.1744, 0.0786, 0.0499], ["Hg", "4e", 0, 0.125, 0.25], ["Hg", "8f", 0.059, 0.3869, 0.6527], ["S", "8f", 0.0888, 0.3516, 0.4265], ["S", "8f", 0.1804, 0.1117, 0.7556]], "relaxed_in": "r²SCAN+rVV10", "starting_structure": "a measured one from the Crystallography Open Database"}, "values": {"band_gap_by_PBE0_in_eV": 2.98}, "notes_on_the_results": {"notes": ["Band gap (PBE0): 2.98 eV, indirect, from a point near k = (0.73, 0.4, −0.24) to Γ. The least direct gap is 3.02 eV, at the zone-boundary point k = (0.5, 0.5, 0). Spin–orbit coupling, which is left out, may narrow this gap. In our tests on 202 insulators with thallium, pooled over methods from PBE and r²SCAN to hybrids and G₀W₀, it took 0.15 eV off the gap in the median, and up to 1.0. r²SCAN+rVV10's own gap is 1.77 eV, and its least direct gap is 1.98 eV. Here k is in the reciprocal axes of the conventional cell."]}, "run_times": {"this_calculation": ["PBE0 single point with band energies (18 atoms, 24 k-points, bands at 4 k-points): 43 s on 16 vCPUs (AMD EPYC)."]}}